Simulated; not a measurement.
{"subject": "A step of wet etching: the Si–N bond of SiF–NH at a corner of the cage Si₄(NH)₆, whose other corners bear H, attacked in water by water, helped by H₃PO₄, with 3 further water molecules", "context": "The cluster is a free molecule that stands for one site of silicon nitride, with no lattice to hold it. The etchant is met in hot phosphoric acid. Clusters and etchants are crossed systematically, so this needn't be a workable etch, and one step's rate isn't a film's etch rate.", "cluster_smiles": "F[Si:1]12N[SiH]3N[SiH](N[SiH](N3)[NH:2]1)N2", "etchant_smiles": "[OH2:3].OP(O)(O)=O", "numbered_atoms": "1 is the centre, 2 leaves it, and 3 or an atom like it attacks. Protons on N, O, S and halogens are free to move, so the names are of the starting forms.", "total_charge": 0, "method": {"search": "A learned potential (OrbMol-v2), with a correction for the solvent that we fitted to DFT, searched at random for the complexes, intermediates and saddles, with protons passing directly or by way of the other molecules. It kept only paths on which the named etchant breaks the named bond, though a water may bind the centre too, and which leave the cluster's other bonds whole. So an attack by another of the molecules, on another bond or on a capping group may be faster. Most of that search ran on a quicker network that we taught to copy the potential, which then refined the lowest. All structures are closed shells, so no path by way of radicals, or of the solid's own electrons and holes, was searched.", "structures_and_vibrations": "B3LYP-D4 in PySCF, in a C-PCM continuum of water with SMD's radii (but at least 2 Å for metals), then converged the lowest candidates, followed each saddle downhill to both its ends by relaxations in short steps, and gave the vibrations, by differences of its forces. Its basis is def2-SVP on H to F, and def2-TZVP on heavier atoms without the main groups' f functions, with diffuse functions on N, chalcogens and halogens. Every structure, vibration and energy here is from DFT or beyond. ", "energies": "Final energies are single points by PySCF, in the def2-TZVPD basis with density fitting, in SMD's continuum of water at 25 °C, with SMD18's radii for Br and I and at least 2 Å for each metal. Elements past Kr have def2's scalar-relativistic core potentials, and there is no other relativity, no spin–orbit coupling and no counterpoise correction. The second continuum is C-PCM, with 1.2 times the van der Waals radii (1.32 Å for H, and at least 2.4 Å for metals) and no surface tensions. The values in a vacuum are on the same structures. There most ions with two or more negative charges don't bind their last electrons, which only the basis holds in. CCSD(T) is a composite estimate of its basis limit in a vacuum, with ωB97M-V's solvation energy added: Hartree–Fock in quadruple zeta, MP2's correlation extrapolated from triple and quadruple zeta (both by PySCF), and Psi4's DLPNO-CCSD(T) less its local MP2 in triple zeta, with its normal cut-offs, but for a tight one on pairs and looser ones on triples. The bases are jun-cc-pV(n+d)Z for H, B to F and Al to Cl, cc-pwCVnZ for the d block, and aug-cc-pwCVnZ less its highest diffuse shell for the heavier p block, with core potentials from Cu on. The d block's outer cores and the heavier p block's d shells are correlated, and other cores are frozen. On 14 small reactions of ours, the local approximation was 0.014 eV (0.6% of their mean size) from canonical CCSD(T) on average, and at most 0.04 eV (3%), and bound every complex a little too weakly. ωB97M-V was repeated in def2-QZVPPD, as a check of the basis. Psi4 repeated ωB97M-V as a second code, with PCMSolver's IEF-PCM on the same spheres, in the median of five tilings. It began from PySCF's orbitals in a small basis, and took from PySCF SMD's surface tensions and any core potentials' integrals.", "charges_and_bond_orders": "Charges, Wiberg's bond orders (both in intrinsic atomic orbitals) and frontier levels are ωB97M-V's in SMD. Atoms are numbered by their lines in that point's own structure, and angles are in degrees.", "free_energies": "A free energy adds to each method's energy the zero-point and thermal terms of a rigid rotor and harmonic oscillator, with Grimme's free-rotor entropy for soft modes, at 1 mol/L. Each state is the lowest arrangement that was found for it, with no symmetry number or entropy of conformers, so values are for one bond. Changes of conformer and of hydrogen bonds, the moves of protons away from an intermediate's centre or within the reactants' and products' complexes, and a metal's uptake of water are all taken to be fast.", "barriers_and_rates": "The barrier is the largest rise in free energy along the path, from the separate reactants, their complex, or any intermediate that is reached before that rise's top. B3LYP-D4, with estimated thermal terms, judges which minima off the path are so reached. But where such a minimum seemed deep enough to raise the barrier, and its way in lay within about 30 kJ/mol of that top, ωB97M-V at 25 °C settles it for all methods. Every method's barrier is along the path that is lowest by ωB97M-V, which needn't be its own lowest. Rates are Eyring's, with no tunnelling or recrossing. The continuum is that of pure water at 25 °C at every temperature, which is a rough stand-in for a hot or concentrated bath, and its own entropy is counted in the energy. Bringing molecules together costs a gas's entropy here, so a barrier from the separate reactants probably grows too fast with temperature, by roughly 15 kJ/mol in 100 K, and these rates give no reliable activation energy."}, "known_errors": "These calculations missed their check against measurements, in every method. On 31 measured rates of molecules in water, ωB97M-V's barriers are 13 kJ/mol (17%) off on average, which is over a hundredfold in rate. It orders 49 of 53 clearly different pairs of molecules' rates rightly, but its differences are about as far off as the measured ones are large. Against 19 etch rates of Si, Ge and their compounds, each taken as one site's barrier, it's 27 kJ/mol (30%) off, and orders only 16 of 21 clear pairs rightly, so it doesn't predict selectivities. Its 22 activation energies are 30 kJ/mol (51%) too low on average. No molecule tested an oxidation, fluoride's attack on Si, or any bond of Si or Ge but Si–O, and nothing tested HfO₂, ZrO₂, a low-k film or any III–V compound but AlN. For Si–N bonds, ωB97M-V's barriers are 38 kJ/mol (40%) too low on average against six etch rates of silicon nitride, and they wrongly make it faster than silica in dilute HF. Water's own path also runs in such a bath, so a barrier above water's doesn't mean that this etchant slows the step. In our own tests, three new searches in place of the one, with an earlier and less thorough way of following them up, moved 102 barriers by 4 kJ/mol (6%) on average, 13 of them by over 10, and by at most 26. Converging and vibrating the structures again in a triple-zeta basis on every atom moved 21 smaller cases' barriers by 1.2 kJ/mol (1.4%) on average, and by at most 4. The forces leave out the grid's response. Adding it, on a finer grid, moved 34 structures' free energies by 0.3 kJ/mol on average (0.4% of a typical barrier), and by at most 3.", "separate_reactants": {"about": "The zero of every level is the cluster alone at 1 mol/L, and the etchant together with its waters at 1 mol/L, each in the continuum.", "cluster": {"centre": "Si2", "centre's_charge": 1.85, "centre's_neighbours": [{"atoms": "Si2–N10", "group": "NH(Si), which leaves", "length_ang": 1.723, "bond_order": 0.77, "charge": -1.21, "hydrogen_bonds_accepted": 0}, {"atoms": "Si2–F1", "group": "F", "length_ang": 1.61, "bond_order": 0.65, "charge": -0.57, "hydrogen_bonds_accepted": 0, "angle_from_the_leaving_atom": 111}, {"atoms": "Si2–N3", "group": "NH(Si)", "length_ang": 1.723, "bond_order": 0.78, "charge": -1.21, "hydrogen_bonds_accepted": 0, "angle_from_the_leaving_atom": 109}, {"atoms": "Si2–N11", "group": "NH(Si)", "length_ang": 1.724, "bond_order": 0.76, "charge": -1.21, "hydrogen_bonds_accepted": 0, "angle_from_the_leaving_atom": 107}], "highest_filled_eV": -9.376, "lowest_empty_eV": 0.74}, "etchant_with_its_waters": {"molecules": "H₃PO₄ + 4 H₂O", "highest_filled_eV": -11.133}}, "mechanism": "associative: the centre takes a new group, and the bond breaks afterwards", "lowest_path_found": [{"point": "the reactants' complex", "molecules": "Si₄H₁₀N₆F⁺ + H₂PO₄⁻ + 4 H₂O", "free_energy_at_25_C_kJ_per_mol": {"ωB97M-V": 13.0, "PBE0-D3(BJ)": 5.3, "r²SCAN-D4": 9.0, "LC-ωPBE-D3(BJ)": 3.4, "ωB97M-V in C-PCM": 21.8}, "energy_without_thermal_terms_by_ωB97M-V_kJ_per_mol": -46.0, "centre": "Si2", "centre's_charge": 1.85, "centre's_neighbours": [{"atoms": "Si2–N10", "group": "NH(Si), which leaves", "length_ang": 1.724, "bond_order": 0.76, "charge": -1.18, "hydrogen_bonds_accepted": 1}, {"atoms": "Si2–F1", "group": "F", "length_ang": 1.592, "bond_order": 0.68, "charge": -0.55, "hydrogen_bonds_accepted": 0, "angle_from_the_leaving_atom": 114}, {"atoms": "Si2–N3", "group": "NH₂(Si)", "length_ang": 1.822, "bond_order": 0.6, "charge": -0.98, "hydrogen_bonds_accepted": 0, "angle_from_the_leaving_atom": 102}, {"atoms": "Si2–N11", "group": "NH(Si)", "length_ang": 1.701, "bond_order": 0.82, "charge": -1.2, "hydrogen_bonds_accepted": 0, "angle_from_the_leaving_atom": 115}]}, {"point": "saddle 1", "what": "Between the two ends of its descents, Si2–O18 forms.", "unstable_mode_per_cm": "44i", "that_mode_mostly_changes": ["Si2–O18"], "free_energy_at_25_C_kJ_per_mol": {"ωB97M-V": 23.0, "PBE0-D3(BJ)": 17.0, "r²SCAN-D4": 21.8, "LC-ωPBE-D3(BJ)": 13.5, "ωB97M-V in C-PCM": 33.7}, "energy_without_thermal_terms_by_ωB97M-V_kJ_per_mol": -36.1, "centre": "Si2", "centre's_charge": 1.84, "centre's_neighbours": [{"atoms": "Si2–N10", "group": "NH(Si), which leaves", "length_ang": 1.726, "bond_order": 0.76, "charge": -1.17, "hydrogen_bonds_accepted": 1}, {"atoms": "Si2–F1", "group": "F", "length_ang": 1.593, "bond_order": 0.68, "charge": -0.55, "hydrogen_bonds_accepted": 0, "angle_from_the_leaving_atom": 114}, {"atoms": "Si2–N3", "group": "NH₂(Si)", "length_ang": 1.815, "bond_order": 0.6, "charge": -0.98, "hydrogen_bonds_accepted": 0, "angle_from_the_leaving_atom": 102}, {"atoms": "Si2–N11", "group": "NH(Si)", "length_ang": 1.701, "bond_order": 0.81, "charge": -1.19, "hydrogen_bonds_accepted": 0, "angle_from_the_leaving_atom": 115}, {"atoms": "Si2–O18", "group": "OH₂", "length_ang": 2.765, "bond_order": 0.09, "charge": -0.79, "hydrogen_bonds_accepted": 0, "angle_from_the_leaving_atom": 80}]}, {"point": "intermediate 1", "what": "an adduct", "molecules": "Si₄H₁₂N₆OF⁺ + H₂PO₄⁻ + 3 H₂O", "energy_without_thermal_terms_by_ωB97M-V_kJ_per_mol": -71.8, "note": "It's the same molecule as intermediate 5, but for its conformer and any protons away from the centre, with a like group named as the one that leaves. So no saddle need be crossed between them.", "centre": "Si2", "centre's_charge": 1.81, "centre's_neighbours": [{"atoms": "Si2–N10", "group": "NH(Si), which leaves", "length_ang": 1.736, "bond_order": 0.78, "charge": -1.19, "hydrogen_bonds_accepted": 0}, {"atoms": "Si2–F1", "group": "F", "length_ang": 1.69, "bond_order": 0.52, "charge": -0.64, "hydrogen_bonds_accepted": 0, "angle_from_the_leaving_atom": 95}, {"atoms": "Si2–N3", "group": "NH(Si)", "length_ang": 1.762, "bond_order": 0.69, "charge": -1.17, "hydrogen_bonds_accepted": 1, "angle_from_the_leaving_atom": 116}, {"atoms": "Si2–N11", "group": "NH₂(Si)", "length_ang": 2.032, "bond_order": 0.41, "charge": -0.96, "hydrogen_bonds_accepted": 0, "angle_from_the_leaving_atom": 91}, {"atoms": "Si2–O12", "group": "OH₂", "length_ang": 1.728, "bond_order": 0.61, "charge": -0.72, "hydrogen_bonds_accepted": 0, "angle_from_the_leaving_atom": 124}]}, {"point": "saddle 2", "what": "Between the two ends of its descents, H30 moves from O12 to O20.", "unstable_mode_per_cm": "138i", "that_mode_mostly_changes": ["O20–H30", "O12–H30"], "free_energy_at_25_C_kJ_per_mol": {"ωB97M-V": 4.6, "PBE0-D3(BJ)": -5.6, "r²SCAN-D4": -11.8, "LC-ωPBE-D3(BJ)": -6.3, "ωB97M-V in C-PCM": 13.3}, "energy_without_thermal_terms_by_ωB97M-V_kJ_per_mol": -69.1, "note": "By ωB97M-V, with the thermal terms, it lies under a neighbouring minimum, and so is no barrier from that side.", "centre": "Si2", "centre's_charge": 1.81, "centre's_neighbours": [{"atoms": "Si2–N10", "group": "NH(Si), which leaves", "length_ang": 1.736, "bond_order": 0.78, "charge": -1.19, "hydrogen_bonds_accepted": 0}, {"atoms": "Si2–F1", "group": "F", "length_ang": 1.698, "bond_order": 0.52, "charge": -0.64, "hydrogen_bonds_accepted": 0, "angle_from_the_leaving_atom": 95}, {"atoms": "Si2–N3", "group": "NH(Si)", "length_ang": 1.764, "bond_order": 0.69, "charge": -1.16, "hydrogen_bonds_accepted": 1, "angle_from_the_leaving_atom": 116}, {"atoms": "Si2–N11", "group": "NH₂(Si)", "length_ang": 2.021, "bond_order": 0.42, "charge": -0.96, "hydrogen_bonds_accepted": 0, "angle_from_the_leaving_atom": 91}, {"atoms": "Si2–O12", "group": "OH₂", "length_ang": 1.725, "bond_order": 0.61, "charge": -0.73, "hydrogen_bonds_accepted": 0, "angle_from_the_leaving_atom": 123}], "other_changing_bonds": [{"atoms": "O12–H30", "length_ang": 1.103, "bond_order": 0.53}, {"atoms": "O20–H30", "length_ang": 1.353, "bond_order": 0.3}]}, {"point": "intermediate 2", "what": "an adduct", "molecules": "Si₄H₁₁N₆OF + H₃PO₄ + 3 H₂O", "free_energy_at_25_C_kJ_per_mol": {"ωB97M-V": -22.1, "PBE0-D3(BJ)": -28.2, "r²SCAN-D4": -29.0, "LC-ωPBE-D3(BJ)": -33.4, "ωB97M-V in C-PCM": -9.1}, "energy_without_thermal_terms_by_ωB97M-V_kJ_per_mol": -97.4, "note": "It's the same molecule as intermediate 4, but for its conformer and any protons away from the centre, with a like group named as the one that leaves. So no saddle need be crossed between them.", "centre": "Si2", "centre's_charge": 1.8, "centre's_neighbours": [{"atoms": "Si2–N10", "group": "NH(Si), which leaves", "length_ang": 1.774, "bond_order": 0.68, "charge": -1.15, "hydrogen_bonds_accepted": 1}, {"atoms": "Si2–F1", "group": "F", "length_ang": 1.717, "bond_order": 0.5, "charge": -0.63, "hydrogen_bonds_accepted": 1, "angle_from_the_leaving_atom": 94}, {"atoms": "Si2–N3", "group": "NH₂(Si)", "length_ang": 2.061, "bond_order": 0.39, "charge": -0.95, "hydrogen_bonds_accepted": 0, "angle_from_the_leaving_atom": 91}, {"atoms": "Si2–N11", "group": "NH(Si)", "length_ang": 1.738, "bond_order": 0.76, "charge": -1.19, "hydrogen_bonds_accepted": 0, "angle_from_the_leaving_atom": 116}, {"atoms": "Si2–O18", "group": "OH", "length_ang": 1.685, "bond_order": 0.7, "charge": -0.85, "hydrogen_bonds_accepted": 1, "angle_from_the_leaving_atom": 118}]}, {"point": "saddle 3", "what": "Between the two ends of its descents, H33 moves from O15 to N10.", "unstable_mode_per_cm": "770i", "that_mode_mostly_changes": ["N10–H33", "O15–H33"], "free_energy_at_25_C_kJ_per_mol": {"ωB97M-V": -25.5, "PBE0-D3(BJ)": -35.1, "r²SCAN-D4": -37.4, "LC-ωPBE-D3(BJ)": -39.0, "ωB97M-V in C-PCM": -16.6}, "energy_without_thermal_terms_by_ωB97M-V_kJ_per_mol": -91.9, "note": "By ωB97M-V, with the thermal terms, it lies under a neighbouring minimum, and so is no barrier from that side.", "centre": "Si2", "centre's_charge": 1.81, "centre's_neighbours": [{"atoms": "Si2–N10", "group": "NH(Si), which leaves", "length_ang": 1.798, "bond_order": 0.63, "charge": -1.1, "hydrogen_bonds_accepted": 1}, {"atoms": "Si2–F1", "group": "F", "length_ang": 1.714, "bond_order": 0.5, "charge": -0.63, "hydrogen_bonds_accepted": 1, "angle_from_the_leaving_atom": 93}, {"atoms": "Si2–N3", "group": "NH₂(Si)", "length_ang": 2.04, "bond_order": 0.4, "charge": -0.95, "hydrogen_bonds_accepted": 0, "angle_from_the_leaving_atom": 91}, {"atoms": "Si2–N11", "group": "NH(Si)", "length_ang": 1.735, "bond_order": 0.77, "charge": -1.18, "hydrogen_bonds_accepted": 0, "angle_from_the_leaving_atom": 115}, {"atoms": "Si2–O18", "group": "OH", "length_ang": 1.68, "bond_order": 0.72, "charge": -0.86, "hydrogen_bonds_accepted": 1, "angle_from_the_leaving_atom": 116}], "other_changing_bonds": [{"atoms": "N10–H33", "length_ang": 1.358, "bond_order": 0.36}, {"atoms": "O15–H33", "length_ang": 1.16, "bond_order": 0.47}]}, {"point": "intermediate 3", "what": "an adduct", "molecules": "Si₄H₁₂N₆OF⁺ + H₂PO₄⁻ + 3 H₂O", "free_energy_at_25_C_kJ_per_mol": {"ωB97M-V": -40.3, "PBE0-D3(BJ)": -46.5, "r²SCAN-D4": -48.1, "LC-ωPBE-D3(BJ)": -50.3, "ωB97M-V in C-PCM": -31.4}, "energy_without_thermal_terms_by_ωB97M-V_kJ_per_mol": -120.7, "centre": "Si2", "centre's_charge": 1.83, "centre's_neighbours": [{"atoms": "Si2–N10", "group": "NH₂(Si), which leaves", "length_ang": 1.858, "bond_order": 0.56, "charge": -0.98, "hydrogen_bonds_accepted": 0}, {"atoms": "Si2–F1", "group": "F", "length_ang": 1.695, "bond_order": 0.52, "charge": -0.63, "hydrogen_bonds_accepted": 0, "angle_from_the_leaving_atom": 91}, {"atoms": "Si2–N3", "group": "NH₂(Si)", "length_ang": 2.022, "bond_order": 0.42, "charge": -0.96, "hydrogen_bonds_accepted": 0, "angle_from_the_leaving_atom": 90}, {"atoms": "Si2–N11", "group": "NH(Si)", "length_ang": 1.728, "bond_order": 0.79, "charge": -1.19, "hydrogen_bonds_accepted": 0, "angle_from_the_leaving_atom": 115}, {"atoms": "Si2–O18", "group": "OH", "length_ang": 1.673, "bond_order": 0.73, "charge": -0.86, "hydrogen_bonds_accepted": 1, "angle_from_the_leaving_atom": 116}]}, {"point": "saddle 4", "what": "Between the two ends of its descents, Si2–N10 breaks.", "unstable_mode_per_cm": "151i", "that_mode_mostly_changes": ["Si2–N10"], "free_energy_at_25_C_kJ_per_mol": {"ωB97M-V": -34.8, "PBE0-D3(BJ)": -38.7, "r²SCAN-D4": -43.5, "LC-ωPBE-D3(BJ)": -40.6, "ωB97M-V in C-PCM": -28.5}, "energy_without_thermal_terms_by_ωB97M-V_kJ_per_mol": -104.4, "centre": "Si2", "centre's_charge": 1.87, "centre's_neighbours": [{"atoms": "Si2–N10", "group": "NH₂(Si), which leaves", "length_ang": 2.479, "bond_order": 0.19, "charge": -1.0, "hydrogen_bonds_accepted": 0}, {"atoms": "Si2–F1", "group": "F", "length_ang": 1.647, "bond_order": 0.58, "charge": -0.61, "hydrogen_bonds_accepted": 0, "angle_from_the_leaving_atom": 178}, {"atoms": "Si2–N3", "group": "NH₂(Si)", "length_ang": 1.836, "bond_order": 0.58, "charge": -0.97, "hydrogen_bonds_accepted": 0, "angle_from_the_leaving_atom": 83}, {"atoms": "Si2–N11", "group": "NH(Si)", "length_ang": 1.709, "bond_order": 0.82, "charge": -1.19, "hydrogen_bonds_accepted": 0, "angle_from_the_leaving_atom": 83}, {"atoms": "Si2–O12", "group": "OH", "length_ang": 1.625, "bond_order": 0.81, "charge": -0.89, "hydrogen_bonds_accepted": 1, "angle_from_the_leaving_atom": 81}]}, {"point": "the products' complex", "molecules": "Si₄H₁₂N₆OF⁺ + H₂PO₄⁻ + 3 H₂O", "free_energy_at_25_C_kJ_per_mol": {"ωB97M-V": -120.1, "PBE0-D3(BJ)": -126.1, "r²SCAN-D4": -131.6, "LC-ωPBE-D3(BJ)": -125.1, "ωB97M-V in C-PCM": -115.4}, "energy_without_thermal_terms_by_ωB97M-V_kJ_per_mol": -186.4, "centre": "Si2", "centre's_charge": 1.88, "centre's_neighbours": [{"atoms": "Si2–N10", "group": "NH₃(Si), which leaves", "length_ang": 4.872, "bond_order": 0, "charge": -0.81, "hydrogen_bonds_accepted": 0}, {"atoms": "Si2–F1", "group": "F", "length_ang": 1.625, "bond_order": 0.6, "charge": -0.59, "hydrogen_bonds_accepted": 0}, {"atoms": "Si2–N3", "group": "NH(Si)", "length_ang": 1.718, "bond_order": 0.78, "charge": -1.21, "hydrogen_bonds_accepted": 1}, {"atoms": "Si2–N11", "group": "NH(Si)", "length_ang": 1.704, "bond_order": 0.8, "charge": -1.21, "hydrogen_bonds_accepted": 0}, {"atoms": "Si2–O18", "group": "OH", "length_ang": 1.635, "bond_order": 0.77, "charge": -0.91, "hydrogen_bonds_accepted": 1}]}], "barrier": {"at_25_C_kJ_per_mol": {"ωB97M-V": 23.0, "PBE0-D3(BJ)": 17.0, "r²SCAN-D4": 21.8, "LC-ωPBE-D3(BJ)": 13.5, "ωB97M-V in C-PCM": 33.7}, "range_over_the_methods_kJ_per_mol": 20.2, "that_range_as_percent_of_ωB97M-V's_barrier": 88, "by_ωB97M-V_it_runs": "from the separate reactants to saddle 1", "its_parts_by_ωB97M-V_kJ_per_mol": {"energy_in_a_vacuum": -12.6, "the_continuum": -23.5, "zero_point_energy": 7.6, "thermal_enthalpy": 4.4, "minus_T_times_entropy": 47.2}, "the_same_rise_by_the_structures'_B3LYP-D4_kJ_per_mol": -1.8, "the_same_rise_in_repeats_kJ_per_mol": {"ωB97M-V/def2-QZVPPD": 25.7, "ωB97M-V by Psi4": 23.2}}, "rates": [{"celsius": 25, "barrier_by_ωB97M-V_kJ_per_mol": 23.0, "log10_of_the_rate_per_second_with_1_mol_per_L_of_etchant": {"ωB97M-V": 8.8, "PBE0-D3(BJ)": 9.8, "r²SCAN-D4": 9.0, "LC-ωPBE-D3(BJ)": 10.4, "ωB97M-V in C-PCM": 6.9}, "log10_of_the_dilute_rate_constant_from_the_separate_reactants_by_ωB97M-V_L_per_mol_s": 8.8}, {"celsius": 80, "barrier_by_ωB97M-V_kJ_per_mol": 32.9, "log10_of_the_rate_per_second_with_1_mol_per_L_of_etchant": {"ωB97M-V": 8.0, "PBE0-D3(BJ)": 8.9, "LC-ωPBE-D3(BJ)": 9.4, "ωB97M-V in C-PCM": 6.4}}, {"celsius": 160, "barrier_by_ωB97M-V_kJ_per_mol": 47.3, "log10_of_the_rate_per_second_with_1_mol_per_L_of_etchant": {"ωB97M-V": 7.2, "PBE0-D3(BJ)": 8.0, "r²SCAN-D4": 7.4, "LC-ωPBE-D3(BJ)": 8.4, "ωB97M-V in C-PCM": 6.0}}], "another_path": {"mechanism": "associative: the centre takes a new group, and the bond breaks afterwards", "points": ["the reactants' complex", "saddle 1", "intermediate 1", "saddle 2", "intermediate 2", {"point": "intermediate 4", "what": "an adduct", "molecules": "Si₄H₁₂N₆OF⁺ + H₂PO₄⁻ + 3 H₂O", "free_energy_at_25_C_kJ_per_mol": {"ωB97M-V": -20.3, "PBE0-D3(BJ)": -26.5, "r²SCAN-D4": -25.4, "LC-ωPBE-D3(BJ)": -33.3, "ωB97M-V in C-PCM": 0.8}, "energy_without_thermal_terms_by_ωB97M-V_kJ_per_mol": -96.9, "note": "It's the same molecule as intermediate 2, but for its conformer and any protons away from the centre, with a like group named as the one that leaves. So no saddle need be crossed between them.", "centre": "Si2", "centre's_charge": 1.81, "centre's_neighbours": [{"atoms": "Si2–N10", "group": "NH₂(Si), which leaves", "length_ang": 2.041, "bond_order": 0.4, "charge": -0.95, "hydrogen_bonds_accepted": 0}, {"atoms": "Si2–F1", "group": "F", "length_ang": 1.722, "bond_order": 0.49, "charge": -0.61, "hydrogen_bonds_accepted": 1, "angle_from_the_leaving_atom": 173}, {"atoms": "Si2–N3", "group": "NH(Si)", "length_ang": 1.768, "bond_order": 0.69, "charge": -1.18, "hydrogen_bonds_accepted": 1, "angle_from_the_leaving_atom": 91}, {"atoms": "Si2–N11", "group": "NH(Si)", "length_ang": 1.749, "bond_order": 0.72, "charge": -1.19, "hydrogen_bonds_accepted": 0, "angle_from_the_leaving_atom": 90}, {"atoms": "Si2–O20", "group": "OH", "length_ang": 1.673, "bond_order": 0.73, "charge": -0.86, "hydrogen_bonds_accepted": 1, "angle_from_the_leaving_atom": 83}]}, {"point": "saddle 5", "what": "Between the two ends of its descents, Si2–N10 breaks.", "unstable_mode_per_cm": "146i", "that_mode_mostly_changes": ["Si2–N10"], "free_energy_at_25_C_kJ_per_mol": {"ωB97M-V": -27.9, "PBE0-D3(BJ)": -25.8, "r²SCAN-D4": -29.9, "LC-ωPBE-D3(BJ)": -34.9, "ωB97M-V in C-PCM": -10.9}, "energy_without_thermal_terms_by_ωB97M-V_kJ_per_mol": -93.1, "note": "By ωB97M-V, with the thermal terms, it lies under a neighbouring minimum, and so is no barrier from that side.", "centre": "Si2", "centre's_charge": 1.86, "centre's_neighbours": [{"atoms": "Si2–N10", "group": "NH₂(Si), which leaves", "length_ang": 2.496, "bond_order": 0.17, "charge": -0.99, "hydrogen_bonds_accepted": 0}, {"atoms": "Si2–F1", "group": "F", "length_ang": 1.663, "bond_order": 0.56, "charge": -0.6, "hydrogen_bonds_accepted": 0, "angle_from_the_leaving_atom": 175}, {"atoms": "Si2–N3", "group": "NH(Si)", "length_ang": 1.739, "bond_order": 0.73, "charge": -1.19, "hydrogen_bonds_accepted": 1, "angle_from_the_leaving_atom": 84}, {"atoms": "Si2–N11", "group": "NH(Si)", "length_ang": 1.725, "bond_order": 0.74, "charge": -1.2, "hydrogen_bonds_accepted": 0, "angle_from_the_leaving_atom": 83}, {"atoms": "Si2–O18", "group": "OH", "length_ang": 1.643, "bond_order": 0.77, "charge": -0.89, "hydrogen_bonds_accepted": 0, "angle_from_the_leaving_atom": 77}]}, "the products' complex"], "barrier_at_25_C_kJ_per_mol": {"ωB97M-V": 23.0, "PBE0-D3(BJ)": 17.0, "r²SCAN-D4": 21.8, "LC-ωPBE-D3(BJ)": 13.5, "ωB97M-V in C-PCM": 33.7}}, "other_minima": [{"point": "intermediate 5", "what": "an adduct", "molecules": "Si₄H₁₂N₆OF⁺ + H₂PO₄⁻ + 3 H₂O", "free_energy_at_25_C_kJ_per_mol": {"ωB97M-V": 0.3, "PBE0-D3(BJ)": -5.5, "LC-ωPBE-D3(BJ)": -8.6, "ωB97M-V in C-PCM": 9.1}, "energy_without_thermal_terms_by_ωB97M-V_kJ_per_mol": -73.3, "note": "It's the same molecule as intermediate 1, but for its conformer and any protons away from the centre, with a like group named as the one that leaves. So no saddle need be crossed between them.", "centre": "Si2", "centre's_charge": 1.82, "centre's_neighbours": [{"atoms": "Si2–N10", "group": "NH₂(Si), which leaves", "length_ang": 2.044, "bond_order": 0.41, "charge": -0.95, "hydrogen_bonds_accepted": 0}, {"atoms": "Si2–F1", "group": "F", "length_ang": 1.638, "bond_order": 0.6, "charge": -0.59, "hydrogen_bonds_accepted": 0, "angle_from_the_leaving_atom": 83}, {"atoms": "Si2–N3", "group": "NH(Si)", "length_ang": 1.731, "bond_order": 0.76, "charge": -1.2, "hydrogen_bonds_accepted": 0, "angle_from_the_leaving_atom": 92}, {"atoms": "Si2–N11", "group": "NH(Si)", "length_ang": 1.73, "bond_order": 0.76, "charge": -1.2, "hydrogen_bonds_accepted": 0, "angle_from_the_leaving_atom": 92}, {"atoms": "Si2–O19", "group": "OH₂", "length_ang": 1.836, "bond_order": 0.47, "charge": -0.72, "hydrogen_bonds_accepted": 0, "angle_from_the_leaving_atom": 168}]}], "net_reaction": {"about": "That bond's reaction with the neutral reagent, between separate molecules in the continuum with no explicit water, each at 1 mol/L but for water, which is pure. Against eight measured equilibria, ωB97M-V's net reactions are 28 kJ/mol (109%) too favourable for the four in which HF replaces a borate's OH, and 6 (47%) off on average for the rest.", "smiles": "F[Si]12N[SiH]3N[SiH](N[SiH](N3)N1)N2 + O >> N[SiH]1N[SiH]2N[SiH](N1)N[Si](O)(F)N2", "free_energy_at_25_C_kJ_per_mol": {"ωB97M-V": -88.1, "PBE0-D3(BJ)": -91.2, "r²SCAN-D4": -98.9, "LC-ωPBE-D3(BJ)": -86.7, "CCSD(T)": -89.2, "ωB97M-V in C-PCM": -91.0}, "energy_without_thermal_terms_by_ωB97M-V_kJ_per_mol": -118.8}, "other_saddles_or_held_points": {"about": "These are the structures' own B3LYP-D4 energies, with no thermal terms, above the reactants' complex. None is on the paths above.", "list": [{"between": ["the products' complex", "intermediate 5"], "is_a_saddle": true, "energy_kJ_per_mol": -6.1, "changing_bonds_ang": ["Si–N 2.15", "O–H 1.17", "O–H 1.25"]}, {"between": ["intermediate 1", "an adduct"], "is_a_saddle": true, "energy_kJ_per_mol": 1.8, "changing_bonds_ang": ["N–H 1.23", "O–H 1.29"]}, {"between": ["intermediate 3", "an adduct"], "is_a_saddle": true, "energy_kJ_per_mol": 5.1, "changing_bonds_ang": ["O–H 1.16", "O–H 1.26"]}, {"between": ["the reactants' complex", "intermediate 5"], "is_a_saddle": true, "energy_kJ_per_mol": 13.9, "changing_bonds_ang": ["Si–O 2.40"]}]}, "starts_in_the_search": 8762, "doubts": ["Some of these results are doubtful; see the notes after them."], "series": ["SiR with three bridges to the cage Si₄(NH)₆, in which what changes is the group R on the centre", "SiF–NH at a corner of the cage Si₄(NH)₆, whose other corners bear H with each etchant"], "structures_ang": {"the separate cluster": ["F -3.182 -0.914 0.472", "Si -1.645 -0.491 0.247", "N -1.449 1.211 0.435", "Si 0.210 1.754 0.181", "N 0.699 1.218 -1.409", "Si 0.542 -0.492 -1.682", "N 1.494 -1.268 -0.445", "Si 1.072 -0.870 1.192", "N 1.202 0.872 1.303", "N -0.619 -1.300 1.371", "N -1.114 -0.940 -1.330", "H -2.144 1.780 -0.058", "H 0.301 3.217 0.324", "H 0.364 1.815 -2.169", "H 0.946 -0.889 -3.042", "H 2.503 -1.236 -0.612", "H 1.910 -1.532 2.207", "H 1.172 1.246 2.256", "H -0.931 -1.275 2.346", "H -1.331 -1.907 -1.588"], "the reactants' complex": ["F -2.920 0.309 -1.488", "Si -1.614 1.011 -0.908", "N -0.337 0.679 -2.165", "Si 1.336 1.405 -1.757", "N 1.019 3.069 -1.522", "Si -0.175 3.482 -0.328", "N 0.321 2.662 1.140", "Si 0.579 0.937 1.038", "N 1.695 0.664 -0.259", "N -0.945 0.235 0.479", "N -1.659 2.709 -0.834", "O 2.905 -3.623 1.412", "O 0.135 -1.987 -2.342", "P 0.507 -2.842 -1.159", "O -0.482 -2.538 0.071", "O 1.940 -2.315 -0.670", "O 0.512 -4.331 -1.339", "O -3.631 1.514 1.012", "O 1.570 -5.853 0.618", "O -2.025 2.799 2.865", "H -0.657 1.024 -3.081", "H 2.227 1.077 -2.874", "H 1.049 3.653 -2.362", "H -0.341 4.929 -0.146", "H 1.073 3.148 1.640", "H 0.997 0.342 2.312", "H 2.016 -0.312 -0.345", "H -1.642 0.154 1.227", "H -2.516 3.098 -0.432", "H 2.469 -4.498 1.238", "H 2.532 -3.313 2.252", "H -0.205 -0.376 -2.271", "H -0.652 -1.568 0.217", "H 2.308 -2.784 0.142", "H -4.094 0.775 1.432", "H -3.144 1.966 1.742", "H 2.144 -6.517 0.208", "H 1.165 -5.351 -0.140", "H -1.196 2.846 2.334", "H -2.263 3.721 3.046"], "saddle 1": ["F -2.304 -0.451 -0.718", "Si -1.054 0.346 -0.136", "N 0.267 -0.012 -1.329", "Si 1.896 0.762 -0.964", "N 1.501 2.422 -0.885", "Si 0.307 2.892 0.285", "N 0.765 2.189 1.835", "Si 1.094 0.472 1.849", "N 2.250 0.135 0.598", "N -0.397 -0.318 1.315", "N -1.143 2.044 -0.188", "O -1.050 -2.656 -3.387", "O 0.765 -2.700 -1.364", "P 1.049 -3.516 -0.127", "O 0.053 -3.084 1.050", "O 2.502 -2.981 0.355", "O 1.026 -5.003 -0.212", "O -3.123 0.899 1.612", "O -0.896 0.043 -3.908", "O -1.647 2.345 3.444", "H -0.073 0.210 -2.296", "H 2.850 0.381 -2.010", "H 2.179 3.111 -1.211", "H 0.131 4.347 0.371", "H 1.479 2.735 2.330", "H 1.502 -0.019 3.171", "H 2.601 -0.831 0.600", "H -1.104 -0.367 2.057", "H -2.004 2.434 0.202", "H -0.436 -2.760 -2.619", "H -1.922 -2.913 -3.051", "H 0.433 -1.059 -1.338", "H -0.087 -2.099 1.137", "H 2.856 -3.454 1.127", "H -2.694 1.409 2.339", "H -3.574 0.159 2.046", "H -0.983 -0.940 -3.818", "H -0.304 0.177 -4.663", "H -0.797 2.383 2.942", "H -1.914 3.269 3.559"], "intermediate 1": ["F 2.094 -1.984 0.239", "Si 1.248 -0.550 0.529", "N -0.331 -1.332 0.562", "Si -1.327 -1.120 1.983", "N -1.956 0.522 1.829", "Si -0.727 1.742 1.967", "N 0.234 1.530 3.371", "Si 1.001 -0.034 3.483", "N -0.300 -1.196 3.379", "N 1.991 -0.254 2.069", "N 0.340 1.267 0.594", "O 1.877 0.010 -0.980", "O -1.646 -0.824 -1.817", "P -2.424 0.588 -1.880", "O -1.414 1.698 -1.677", "O -3.393 0.558 -0.602", "O -3.259 0.595 -3.112", "O 0.133 -1.582 -3.836", "O 2.595 -1.601 -2.761", "O 1.053 1.748 -2.559", "H -0.202 -2.333 0.387", "H -2.426 -2.094 2.046", "H -2.753 0.695 2.452", "H -1.229 3.112 1.800", "H 0.777 2.340 3.678", "H 1.789 -0.179 4.717", "H -0.803 -1.342 4.260", "H 2.755 -0.913 2.238", "H 1.108 1.947 0.534", "H 1.539 0.813 -1.583", "H 2.264 -0.694 -1.656", "H -1.169 -0.993 -0.944", "H -0.216 1.392 -0.275", "H -2.901 0.602 0.268", "H -0.197 -2.424 -4.184", "H -0.513 -1.320 -3.140", "H 3.205 -1.177 -3.385", "H 1.715 -1.648 -3.231", "H 0.072 1.789 -2.356", "H 1.395 2.643 -2.408"], "saddle 2": ["F 2.019 -2.058 0.357", "Si 1.163 -0.648 0.756", "N -0.402 -1.462 0.748", "Si -1.424 -1.326 2.164", "N -2.049 0.298 2.130", "Si -0.855 1.512 2.333", "N 0.135 1.234 3.713", "Si 0.908 -0.332 3.728", "N -0.381 -1.498 3.552", "N 1.910 -0.455 2.311", "N 0.222 1.132 0.934", "O 1.800 0.029 -0.697", "O -1.467 -0.994 -1.693", "P -1.952 0.421 -2.231", "O -1.358 1.547 -1.423", "O -3.534 0.484 -1.911", "O -1.723 0.423 -3.715", "O 0.919 0.354 -4.294", "O 2.390 -1.358 -2.751", "O 1.195 1.958 -2.082", "H -0.245 -2.454 0.542", "H -2.505 -2.324 2.163", "H -2.959 0.453 2.567", "H -1.360 2.891 2.254", "H 0.698 2.026 4.032", "H 1.696 -0.548 4.954", "H -0.891 -1.676 4.422", "H 2.676 -1.120 2.437", "H 0.971 1.833 0.897", "H 1.533 0.946 -1.249", "H 2.106 -0.624 -1.433", "H -1.173 -1.070 -0.727", "H -0.342 1.264 0.069", "H -4.060 -0.165 -2.407", "H 1.086 0.532 -5.231", "H -0.071 0.342 -4.178", "H 1.850 -0.837 -3.399", "H 2.006 -2.249 -2.750", "H 1.257 1.531 -2.972", "H 0.212 1.992 -1.921"], "intermediate 2": ["F -3.165 1.191 0.236", "Si -1.675 0.859 -0.550", "N -0.003 0.370 -1.651", "Si 1.636 0.968 -1.197", "N 1.400 2.666 -1.289", "Si 0.102 3.272 -0.301", "N 0.331 2.665 1.341", "Si 0.554 0.939 1.509", "N 1.825 0.457 0.435", "N -0.927 0.189 0.913", "N -1.354 2.536 -0.873", "O 2.761 -2.730 -0.811", "O -2.123 -2.846 -1.160", "P -0.742 -3.251 -0.518", "O -0.577 -2.456 0.836", "O 0.303 -2.649 -1.531", "O -0.653 -4.706 -0.287", "O -2.442 -0.215 -1.597", "O 2.108 -2.488 1.812", "O -2.370 3.026 2.466", "H -0.248 0.678 -2.599", "H 2.677 0.439 -2.090", "H 2.244 3.242 -1.324", "H 0.046 4.742 -0.307", "H 1.012 3.207 1.883", "H 0.804 0.542 2.902", "H 2.233 -0.465 0.603", "H -1.636 0.179 1.654", "H -2.172 3.116 -0.675", "H 3.192 -3.571 -1.025", "H 2.668 -2.719 0.177", "H 0.029 -0.658 -1.704", "H -0.693 -1.426 0.811", "H 1.293 -2.713 -1.262", "H -3.409 -0.180 -1.529", "H -2.232 -1.875 -1.379", "H 2.343 -3.191 2.437", "H 1.148 -2.588 1.656", "H -1.436 2.971 2.160", "H -2.853 2.473 1.827"], "saddle 3": ["F -3.191 1.325 0.412", "Si -1.753 1.004 -0.464", "N -0.162 0.534 -1.652", "Si 1.506 1.132 -1.303", "N 1.270 2.829 -1.360", "Si 0.036 3.424 -0.289", "N 0.373 2.804 1.330", "Si 0.630 1.088 1.475", "N 1.794 0.586 0.304", "N -0.917 0.344 0.986", "N -1.452 2.685 -0.772", "O 2.771 -2.357 -0.031", "O -1.952 -2.784 -1.192", "P -0.634 -3.004 -0.342", "O -0.703 -2.161 0.948", "O 0.479 -2.362 -1.276", "O -0.428 -4.455 -0.085", "O -2.556 -0.117 -1.424", "O 2.084 -4.751 1.082", "O -2.267 3.171 2.633", "H -0.466 0.840 -2.584", "H 2.478 0.604 -2.269", "H 2.109 3.407 -1.449", "H -0.029 4.893 -0.277", "H 1.064 3.358 1.846", "H 0.965 0.671 2.843", "H 2.181 -0.361 0.400", "H -1.582 0.414 1.766", "H -2.255 3.259 -0.510", "H 3.556 -2.431 -0.595", "H 2.670 -3.242 0.408", "H -0.109 -0.493 -1.706", "H -0.775 -1.004 0.912", "H 1.402 -2.334 -0.852", "H -3.512 -0.141 -1.261", "H -2.199 -1.831 -1.335", "H 2.540 -5.524 0.718", "H 1.182 -4.770 0.679", "H -1.354 3.113 2.274", "H -2.794 2.639 2.014"], "intermediate 3": ["F -3.322 2.010 0.337", "Si -1.891 1.574 -0.462", "N -0.258 0.901 -1.444", "Si 1.419 1.446 -1.047", "N 1.283 3.139 -1.256", "Si 0.017 3.908 -0.353", "N 0.279 3.431 1.317", "Si 0.433 1.766 1.680", "N 1.589 1.070 0.623", "N -1.159 0.974 1.136", "N -1.477 3.198 -0.883", "O 2.482 -2.502 -0.315", "O -2.368 -2.285 -0.970", "P -1.008 -2.611 -0.199", "O -0.927 -1.797 1.077", "O 0.074 -2.037 -1.236", "O -0.901 -4.099 -0.061", "O -2.698 0.427 -1.374", "O 1.567 -1.581 2.129", "O 1.625 -5.131 -0.129", "H -0.474 1.128 -2.422", "H 2.412 0.774 -1.893", "H 2.167 3.654 -1.285", "H -0.004 5.371 -0.488", "H -0.206 3.990 2.024", "H 0.593 1.452 3.103", "H 1.924 0.142 0.898", "H -1.879 1.126 1.856", "H -2.266 3.831 -0.733", "H 2.352 -3.479 -0.265", "H 2.317 -2.190 0.606", "H -0.257 -0.134 -1.412", "H -1.036 -0.076 1.104", "H 1.033 -2.167 -0.928", "H -3.662 0.468 -1.271", "H -2.506 -1.319 -1.139", "H 1.704 -2.160 2.893", "H 0.629 -1.725 1.844", "H 1.718 -5.664 -0.933", "H 0.683 -4.820 -0.130"], "saddle 4": ["F -0.118 -3.185 -1.349", "Si -0.807 -2.038 -0.390", "N -0.161 -0.586 -1.309", "Si -1.363 0.586 -2.145", "N -2.654 -0.408 -2.659", "Si -3.563 -1.278 -1.435", "N -4.059 -0.080 -0.289", "Si -2.822 0.910 0.386", "N -1.898 1.622 -0.901", "N -1.752 -0.283 1.084", "N -2.458 -2.381 -0.668", "O 0.059 -2.355 0.949", "O 3.256 -0.313 1.631", "P 1.922 0.513 1.925", "O 2.318 1.701 2.751", "O 0.846 -0.392 2.472", "O 1.388 0.979 0.482", "O 2.946 2.699 -0.746", "O 2.796 -2.660 0.467", "O 3.897 3.580 1.638", "H -2.212 -0.906 1.752", "H -0.590 1.228 -3.214", "H -2.478 -0.926 -3.525", "H -4.689 -2.018 -2.025", "H -4.927 0.404 -0.532", "H -3.336 1.952 1.293", "H -1.353 2.465 -0.712", "H -0.917 0.085 1.553", "H -2.614 -3.359 -0.926", "H 1.829 -2.748 0.619", "H 3.362 2.886 2.110", "H 3.108 -1.202 1.189", "H 0.488 -0.958 -2.019", "H 0.442 -0.021 -0.664", "H 3.368 3.121 0.048", "H 1.974 1.639 -0.009", "H 0.299 -1.623 1.599", "H 3.200 -3.404 0.940", "H 2.448 3.407 -1.181", "H 4.822 3.349 1.808"], "the products' complex": ["F -0.457 0.508 -3.941", "Si -0.309 0.611 -2.326", "N -1.727 1.354 -1.705", "Si -3.071 0.488 -0.991", "N -2.845 -1.177 -1.401", "Si -1.359 -1.878 -0.862", "N -1.363 -1.696 0.858", "Si -2.119 -0.483 1.772", "N -3.045 0.512 0.743", "N -0.801 0.568 2.521", "N -0.117 -0.931 -1.626", "O 3.462 0.105 -2.572", "O 1.993 1.581 0.264", "P 2.566 0.343 0.902", "O 4.037 0.786 1.390", "O 1.815 -0.281 2.045", "O 2.799 -0.801 -0.176", "O 1.050 1.510 -2.189", "O -0.410 2.782 0.798", "O 1.052 -2.891 2.121", "H -1.922 2.300 -2.042", "H -4.332 1.077 -1.472", "H -3.115 -1.425 -2.355", "H -1.202 -3.302 -1.206", "H -0.629 -2.228 1.352", "H -2.850 -0.952 2.963", "H -3.540 1.288 1.188", "H 0.165 0.166 2.415", "H 0.852 -1.203 -1.445", "H 2.648 0.638 -2.700", "H -0.749 1.485 2.015", "H 1.397 -1.964 2.124", "H 4.515 0.093 1.875", "H 3.431 -0.579 -3.259", "H -0.946 0.770 3.517", "H 1.422 1.592 -1.262", "H 3.115 -0.486 -1.079", "H 0.501 2.431 0.651", "H -0.916 2.435 0.039", "H 1.001 -3.143 3.055"], "intermediate 4": ["F 2.207 0.208 -1.593", "Si 0.912 -0.619 -0.816", "N 0.502 0.765 0.205", "Si -1.117 1.361 0.287", "N -1.722 1.425 -1.452", "Si -1.677 -0.209 -2.351", "N -2.660 -1.203 -1.363", "Si -2.202 -1.340 0.287", "N -2.147 0.213 1.027", "N -0.466 -1.785 0.137", "N -0.044 -0.689 -2.279", "O -0.182 3.190 -2.927", "O 1.279 0.286 2.902", "P 0.204 -0.483 3.825", "O 0.039 -1.914 3.100", "O 0.843 -0.633 5.170", "O -1.144 0.176 3.732", "O 2.412 2.890 -2.128", "O 2.231 -3.070 2.169", "O 1.970 -1.813 -0.312", "H 1.182 1.520 0.079", "H -1.173 2.717 0.840", "H -2.685 1.794 -1.464", "H -2.191 0.022 -3.704", "H -3.651 -1.277 -1.600", "H -2.969 -2.327 1.055", "H -2.003 0.195 2.056", "H 0.988 0.422 1.962", "H 0.490 -0.435 -3.112", "H 0.761 3.151 -2.623", "H -0.446 4.117 -2.833", "H -0.107 -1.896 1.098", "H 0.905 -2.375 2.895", "H -1.145 2.132 -1.992", "H 2.416 1.934 -1.916", "H 2.614 3.331 -1.289", "H -0.357 -2.705 -0.304", "H 2.192 -2.638 1.284", "H 3.058 -2.759 2.567", "H 2.880 -1.680 -0.620"], "saddle 5": ["F 2.457 -2.486 -1.587", "Si 1.713 -1.005 -1.454", "N 0.530 -1.409 -0.245", "Si 0.329 -0.576 1.255", "N 2.073 -0.228 1.770", "Si 3.017 0.860 0.588", "N 2.060 2.269 0.477", "Si 0.395 2.086 0.025", "N -0.356 0.971 1.111", "N 0.552 1.205 -1.476", "N 3.029 -0.076 -0.837", "O -2.229 -1.085 -1.293", "O -3.243 1.302 1.218", "P -3.685 1.982 -0.057", "O -3.764 3.470 -0.094", "O -2.749 1.506 -1.262", "O -5.165 1.437 -0.439", "O 1.245 -0.840 -3.020", "O 3.251 -2.816 1.381", "O -3.372 -1.396 1.183", "H -1.281 -1.203 -1.071", "H -0.285 -1.443 2.264", "H 2.087 0.182 2.715", "H 4.352 1.082 1.154", "H 2.295 3.037 1.109", "H -0.312 3.376 0.000", "H -1.380 1.052 1.242", "H -0.335 0.930 -1.899", "H 3.950 -0.406 -1.133", "H 3.209 -2.953 0.419", "H -2.700 -1.344 -0.463", "H 0.462 -2.427 -0.137", "H 1.107 1.668 -2.198", "H -2.546 0.518 -1.278", "H 1.471 -1.584 -3.600", "H -5.264 0.476 -0.330", "H 4.192 -2.900 1.600", "H 2.572 -1.146 1.825", "H -4.295 -1.678 1.264", "H -3.387 -0.407 1.273"], "intermediate 5": ["F -0.855 3.038 -0.415", "Si -0.129 1.702 0.195", "N -0.075 1.285 1.874", "Si 1.348 0.547 2.535", "N 1.918 -0.655 1.386", "Si 2.206 -0.110 -0.263", "N 3.450 1.092 -0.067", "Si 3.058 2.353 1.031", "N 2.641 1.711 2.568", "N 1.468 2.963 0.397", "N 0.756 0.637 -0.842", "O -4.798 -1.096 -2.426", "O -0.469 -3.484 -0.784", "P -1.507 -2.335 -1.111", "O -2.794 -3.137 -1.670", "O -1.047 -1.484 -2.259", "O -1.866 -1.608 0.166", "O 0.718 -3.190 1.495", "O -1.763 0.896 -0.032", "O -2.594 0.703 -2.513", "H -0.950 0.909 2.243", "H 1.071 -0.026 3.862", "H 2.773 -1.091 1.751", "H 2.621 -1.209 -1.149", "H 3.970 1.372 -0.902", "H 4.042 3.445 1.077", "H 2.660 2.371 3.349", "H 1.589 3.373 -0.537", "H 0.173 0.006 -1.404", "H -4.147 -0.370 -2.514", "H -4.244 -1.863 -2.193", "H 1.117 3.730 0.983", "H -3.186 -3.755 -1.029", "H -0.011 -3.384 0.121", "H 1.056 -2.253 1.478", "H 0.071 -3.214 2.217", "H -1.800 -0.133 0.122", "H -2.160 1.015 -0.948", "H -1.978 -0.077 -2.582", "H -2.333 1.326 -3.208"]}, "notes_on_the_results": {"doubts": ["For saddle 3: Psi4's energy in water changes by 0.06 eV on another tiling of its cavity."]}, "run_times": ["search by a learned potential (OrbMol-v2) plus a model of solvation (40 atoms): 1,341 s on 32 vCPUs (AMD EPYC).", "convergence of saddles, with the descents to their ends, by B3LYP-D4 in C-PCM water, in PySCF, 10 runs (40 atoms): 720 to 4,931 s each on 32 vCPUs (AMD EPYC, Intel Xeon).", "relaxation of the lowest candidates by B3LYP-D4 in C-PCM water, in PySCF, 10 runs (40 atoms): 327 to 1,261 s each on 32 vCPUs (AMD EPYC, Intel Xeon).", "vibrations by B3LYP-D4 in C-PCM water, in PySCF, 26 runs (40 atoms): 1,448 to 2,220 s each on 32 vCPUs (AMD EPYC, Intel Xeon).", "def2-TZVPD single points in PySCF, in four functionals in SMD water, and in ωB97M-V also in C-PCM and a vacuum, 17 runs (40 atoms): 1,061 to 1,973 s each on 16 vCPUs (AMD EPYC, Intel Xeon).", "search by a learned potential (OrbMol-v2) plus a model of solvation, 4 runs (20 to 23 atoms): 172 to 636 s each on 16 vCPUs (AMD EPYC, Intel Xeon).", "relaxation of the lowest candidates by B3LYP-D4 in C-PCM water, in PySCF, 4 runs (20 to 23 atoms): 146 to 390 s each on 8 vCPUs (AMD EPYC, Intel Xeon).", "vibrations by B3LYP-D4 in C-PCM water, in PySCF, 4 runs (20 to 23 atoms): 343 to 511 s each on 16 vCPUs (AMD EPYC, Intel Xeon).", "def2-TZVPD single points in PySCF, in four functionals in SMD water, and in ωB97M-V also in C-PCM and a vacuum, 5 runs (3 to 23 atoms): 18 to 874 s each on 4 vCPUs (AMD EPYC, Intel Xeon).", "search by a learned potential (OrbMol-v2) plus a model of solvation (3 atoms): 10 s on 4 vCPUs (AMD EPYC).", "relaxation of the lowest candidates by B3LYP-D4 in C-PCM water, in PySCF (3 atoms): 17 s on 4 vCPUs (AMD EPYC).", "vibrations by B3LYP-D4 in C-PCM water, in PySCF (3 atoms): 7 s on 4 vCPUs (AMD EPYC).", "ωB97M-V/def2-QZVPPD single point in SMD water, in PySCF, 12 runs (40 atoms): 405 to 733 s each on 60 vCPUs (AMD EPYC, Intel Xeon).", "ωB97M-V/def2-QZVPPD single point in SMD water, in PySCF, 2 runs (20 atoms): 187 to 299 s each on 8 vCPUs (AMD EPYC)."]}